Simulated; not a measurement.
{"formula": "LaZnB5O10", "space_group": "P2_1/c", "property": "orbital make-up of the electronic states", "method": {"name": "r²SCAN, with Löwdin's projections of the states", "program": "our DFT code", "known_error": "In our tests on 61 crystals, our DFT code and VASP agreed within 0.05 eV on a centre and 1 point on a share nine times in ten, but another choice of orbitals often changes a share by 10 to 60% of itself, and typically moves a centre by 0.1 eV, or by 0.3 for an early metal's d and 0.7 for a metal's p."}, "notes": ["Our DFT code projects the states on free atoms' orbitals, made orthogonal by Löwdin's method, and our own script averages over energy, so counts and shares are approximate.", "A shell's centre is the mean energy of the middle 80% of its filled states, over all its element's atoms, and its marks are the means around their 10% and 90% points. Its count includes its share of the bonds, so a formally empty shell has one too.", "What a shell has below the lowest energy that is counted, as in the 2s bands of N, O and F, is left out, so its count can be short.", "In our tests against measurement (in arXiv:1505.05245 and arXiv:2007.11150), r²SCAN put the d states of Zn and Cd 1.6 to 3.2 eV too high.", "Energies are from the valence-band top, and states are counted down to −12 eV, or −17 for Zn 3d. A shell may have gaps between its marks, so its centre is a mean and needn't be a level. Weight in a distant band can pull a mark far out, and the centre too.", "The shares of the highest filled and the lowest empty state are means over any states that are degenerate with them. Those within 0.3 eV can differ, since a flatter band nearby can outweigh that state.", "The rest of the states lies in shells that aren't named, such as most elements' outer s, or in no orbital, as between the atoms. Most metals' empty p shells aren't projected on, so their neighbours' counts and shares take in part of that weight.", "The d shell of La is wide enough to take in part of the neighbours' states, so its weight in the filled states can be too high.", "The f shell of La is empty in the free atom, so its count is mixed in from other states, and its weight in the filled states depends much on the projection.", "r²SCAN puts the empty f levels of La too low, so their share of the lowest empty states can be too high.", "The remaining notes are on the crystal's structure and ground state.", "The gap in r²SCAN is typically 20 to 30% too narrow, by our tests."], "values": {"filled_shells": {"La 5d": {"electrons_per_atom": 1.1, "centre_eV": -2.85, "lower_mark_eV": -5.9, "upper_mark_eV": -0.9}, "La 4f": {"electrons_per_atom": 0.2, "centre_eV": -1.88, "lower_mark_eV": -5.0, "upper_mark_eV": -0.4}, "Zn 3d": {"electrons_per_atom": 10.0, "centre_eV": -4.02, "lower_mark_eV": -5.2, "upper_mark_eV": -2.2}, "B 2p": {"electrons_per_atom": 1.1, "centre_eV": -5.18, "lower_mark_eV": -7.4, "upper_mark_eV": -2.3}, "O 2p": {"electrons_per_atom": 4.9, "centre_eV": -3.01, "lower_mark_eV": -7.1, "upper_mark_eV": -0.5}}, "shares_within_0.3_eV_of_the_valence_band_top_percent": {"O 2p": 92, "Zn 3d": 4, "La 5d": 1, "B 2p": 1, "the rest": 2}, "shares_within_0.3_eV_of_the_conduction_band_bottom_percent": {"La 4f": 95, "La 5d": 2, "O 2p": 1, "B 2p": 1, "the rest": 1}, "shares_of_the_highest_filled_state_percent": {"O 2p": 93, "Zn 3d": 3, "La 5d": 1, "B 2p": 1, "the rest": 2}, "shares_of_the_lowest_empty_state_percent": {"La 4f": 93, "La 5d": 2, "B 2p": 1, "O 2p": 1, "the rest": 3}}, "structure": {"cell": {"a": 8.783, "b": 7.61, "c": 12.674, "beta": 131.26}, "sites": [["La", "4e", 0.0537, 0.1842, 0.2348], ["Zn", "4e", 0.4903, 0.5877, 0.8802], ["B", "4e", 0.0957, 0.6728, 0.6103], ["B", "4e", 0.1576, 0.5945, 0.0071], ["B", "4e", 0.2683, 0.0345, 0.0521], ["B", "4e", 0.3559, 0.5832, 0.2671], ["B", "4e", 0.4888, 0.1847, 0.9156], ["O", "4e", 0.0306, 0.7202, 0.9916], ["O", "4e", 0.085, 0.108, 0.9152], ["O", "4e", 0.1207, 0.5391, 0.8915], ["O", "4e", 0.2146, 0.7195, 0.2397], ["O", "4e", 0.2281, 0.5224, 0.6433], ["O", "4e", 0.3184, 0.6253, 0.5098], ["O", "4e", 0.3221, 0.5373, 0.1384], ["O", "4e", 0.3273, 0.0805, 0.8136], ["O", "4e", 0.4389, 0.1531, 0.4328], ["O", "4e", 0.44, 0.1545, 0.1276]], "relaxed_in": "r²SCAN", "starting_structure": "a measured one from the Crystallography Open Database"}, "ground_state": {"method": "r²SCAN", "program": "our DFT code", "energy_above_hull_meV_per_atom": 0, "magnetic_order": "none"}, "run_times": {"this_property": ["Our DFT code, r²SCAN single point with density of states (68 atoms, 36 k-points, 336-point k-mesh for the density of states): 3.0 min on 16 vCPUs (AMD EPYC)."]}}